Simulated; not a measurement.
{"material": "amorphous Ge₂Sc₂O₇ on Si", "family": "amorphous insulators on silicon, germanium and other cubic channels", "design": {"channel": "Si", "host": "Sc", "guest": "Ge", "share": 0.5, "nitrogen": 0}, "what": "one periodic stack of amorphous Ge₂Sc₂O₇ and Si(001), with two interfaces", "formula": "Sc22Ge22O93Si88", "method": "A stack is periodic, with two abrupt interfaces on Si(001), and has no native oxide, interlayer, hydrogen or fixed charge. The insulator has just enough extra anions to take the electrons of the faces' cut bonds. The insulator was melted and quenched between the faces by the learned potential PET-MAD, with every mass set to 25 u, under restraints that keep the channel whole, its back bonds free of anions, the anions apart and the film unpolarised. Then r²SCAN relaxed it for up to about eight steps at one k-point, with the channel's inner planes held, and lined up the two sides by the potentials at their atoms. The insulator's edges are medians over 6 cells of the glass alone, which PET-MAD quenched and r²SCAN relaxed. They are from PBE0 with 1/ε∞ of exact exchange, in one snapshot of PET-MAD's zero-point and 300 K vibrations. The channel's edges are HSE06's at r²SCAN's lattice, with the valence edge raised as spin–orbit coupling raises r²SCAN's. The code is our DFT code, but for the channel's lattice and spin–orbit shift and the glass's ε∞, which are VASP's.", "check_against_measurements": {"summary": "This method failed its check, against internal photoemission from one group on 12 channels and photoemission from seven groups on silicon. Between channels, a change in the insulator's conduction edge over the channel's valence edge was 0.68 eV off (root mean square), where 0.5 was allowed and predicting no change gives 0.70. A change of insulator was 0.69 eV off for electrons, against 0.64, and 0.87 for holes, against 0.92. Without silica, both were about twice as far off as predicting no change. Against internal photoemission, the conduction edges of insulators other than silica lay 0.5 eV too low on silicon, on average, and 0.5 eV too high on germanium. Barriers for holes were 0.7 eV too high on average, and Al₂O₃'s and HfO₂'s on silicon 0.9 to 2.3 eV too high. Nine of the alloy channels weren't compared, SiGe among them. The channel's gap, which the barrier for electrons subtracts, is unchecked, as are the density, the permittivity and the bonds.", "properties": {}}, "caveats": ["The potential feels no long-range field, and it sets where the ions near the interface end up, and so the interface's dipole. Melting eight pairs again in r²SCAN moved their mean barriers by up to 0.7 eV, and the standard errors leave that out.", "A stack has a gap if r²SCAN gives it over 0.3 eV at its one k-point. The others are averaged in, and the mean is unsound if they are the majority.", "By our own rule, a cell is partly crystallised if its cations' strongest Bragg peak is over half a perfect crystal's. Glassy ones have 0.15 to 0.4 of it, and some lie between.", "The hybrid's gaps of these glasses can miss those of real films by about 2 eV either way. Silica's is 9.9 eV against a measured 8.9 (Afanas'ev and Stesmans, 2000)."], "against_photoemission": "This very pair wasn't compared. In the check's LaScO₃ on Si, the insulator's conduction edge over the channel's valence edge is 0.18 eV below one group's measured value, and the barrier for holes is within 0.1 eV of what follows from that group's gap of the insulator. In the check's Sc₂O₃ on Si, the insulator's conduction edge over the channel's valence edge is 0.33 eV below one group's measured value, and the barrier for holes is 0.51 eV above what follows from that group's gap of the insulator. This design may miss by another amount.", "this_stack": {"electron_barrier_ev": 0.465, "hole_barrier_ev": 4.408, "r2scan_gap_at_one_k_point_ev": 0.832}, "mean_of_all_stacks": {"electron_barrier_ev": 1.202, "hole_barrier_ev": 3.672, "percent_with_a_gap": 60.0}, "partly_crystallised": false, "strongest_bragg_peak_of_the_cations": 0.238, "mean_atom_of_the_channel_faces": {"bonds_to_insulator_anions": 2.062, "bonds_to_insulator_cations": 0.062, "bonds_along_the_face": 0.0, "share_with_under_four_bonds": 0.0}, "largest_force_left_ev_angstrom": 0.138, "quench_ps": 13.8, "structure_from_learned_potential": {"lattice_angstrom": [[10.88, 0.0, 0.0], [0.0, 10.88, 0.0], [0.0, 0.0, 31.753]], "sites_fractional": [["Si", 0.9758, 0.0027, 0.4301], ["Si", 0.2866, 0.2709, 0.4259], ["Si", 0.9974, 0.4629, 0.4317], ["Si", 0.2757, 0.7713, 0.431], ["Si", 0.4925, 0.9713, 0.4285], ["Si", 0.7684, 0.2717, 0.4295], ["Si", 0.4814, 0.4908, 0.4262], ["Si", 0.7845, 0.7804, 0.4265], ["Si", 0.1318, 0.3665, 0.3841], ["Si", 0.3888, 0.1215, 0.3865], ["Si", 0.1288, 0.8865, 0.3909], ["Si", 0.3717, 0.6297, 0.3846], ["Si", 0.6315, 0.3844, 0.3868], ["Si", 0.8665, 0.1279, 0.3839], ["Si", 0.6316, 0.871, 0.3839], ["Si", 0.891, 0.6227, 0.3906], ["Si", 0.9996, 0.2477, 0.3422], ["Si", 0.2525, 0.0036, 0.3443], ["Si", 0.0089, 0.7531, 0.3458], ["Si", 0.2486, 0.5014, 0.3424], ["Si", 0.5082, 0.2527, 0.3436], ["Si", 0.7474, 0.0014, 0.3413], ["Si", 0.5013, 0.7492, 0.3421], ["Si", 0.7575, 0.5077, 0.3443], ["Si", 0.125, 0.125, 0.2998], ["Si", 0.375, 0.375, 0.2998], ["Si", 0.125, 0.625, 0.2998], ["Si", 0.375, 0.875, 0.2998], ["Si", 0.625, 0.125, 0.2998], ["Si", 0.875, 0.375, 0.2998], ["Si", 0.625, 0.625, 0.2998], ["Si", 0.875, 0.875, 0.2998], ["Si", 0.0, 0.0, 0.257], ["Si", 0.25, 0.25, 0.257], ["Si", 0.0, 0.5, 0.257], ["Si", 0.25, 0.75, 0.257], ["Si", 0.5, 0.0, 0.257], ["Si", 0.75, 0.25, 0.257], ["Si", 0.5, 0.5, 0.257], ["Si", 0.75, 0.75, 0.257], ["Si", 0.125, 0.375, 0.2141], ["Si", 0.375, 0.125, 0.2141], ["Si", 0.125, 0.875, 0.2141], ["Si", 0.375, 0.625, 0.2141], ["Si", 0.625, 0.375, 0.2141], ["Si", 0.875, 0.125, 0.2141], ["Si", 0.625, 0.875, 0.2141], ["Si", 0.875, 0.625, 0.2141], ["Si", 0.0, 0.25, 0.1713], ["Si", 0.25, 0.0, 0.1713], ["Si", 0.0, 0.75, 0.1713], ["Si", 0.25, 0.5, 0.1713], ["Si", 0.5, 0.25, 0.1713], ["Si", 0.75, 0.0, 0.1713], ["Si", 0.5, 0.75, 0.1713], ["Si", 0.75, 0.5, 0.1713], ["Si", 0.125, 0.125, 0.1285], ["Si", 0.375, 0.375, 0.1285], ["Si", 0.125, 0.625, 0.1285], ["Si", 0.375, 0.875, 0.1285], ["Si", 0.625, 0.125, 0.1285], ["Si", 0.875, 0.375, 0.1285], ["Si", 0.625, 0.625, 0.1285], ["Si", 0.875, 0.875, 0.1285], ["Si", 0.9946, 0.0032, 0.086], ["Si", 0.2572, 0.2471, 0.0844], ["Si", 0.9964, 0.5021, 0.086], ["Si", 0.2567, 0.7495, 0.0844], ["Si", 0.494, 0.0011, 0.0841], ["Si", 0.7459, 0.2559, 0.0826], ["Si", 0.5013, 0.4991, 0.0822], ["Si", 0.7488, 0.7503, 0.084], ["Si", 0.1315, 0.3812, 0.0462], ["Si", 0.3737, 0.1209, 0.036], ["Si", 0.1245, 0.8788, 0.046], ["Si", 0.3839, 0.6292, 0.0375], ["Si", 0.6261, 0.3823, 0.0344], ["Si", 0.8695, 0.1245, 0.0408], ["Si", 0.6164, 0.8745, 0.0418], ["Si", 0.8667, 0.6162, 0.0407], ["Si", 0.0217, 0.2414, 0.006], ["Si", 0.2103, 0.0172, 0.9963], ["Si", 0.0196, 0.7316, 0.0063], ["Si", 0.2267, 0.5267, 0.0006], ["Si", 0.5226, 0.2266, 0.9925], ["Si", 0.7224, 0.0128, 0.9984], ["Si", 0.5237, 0.7384, 0.9898], ["Si", 0.7317, 0.5247, 0.9821], ["Ge", 0.8021, 0.4765, 0.9036], ["Sc", 0.0522, 0.2567, 0.4946], ["O", 0.9939, 0.335, 0.6999], ["O", 0.3159, 0.4505, 0.6414], ["O", 0.9198, 0.3023, 0.5337], ["O", 0.5296, 0.0196, 0.913], ["Sc", 0.9587, 0.4382, 0.8244], ["Ge", 0.1429, 0.8418, 0.6378], ["O", 0.6982, 0.2278, 0.4725], ["Ge", 0.1846, 0.1051, 0.8679], ["Ge", 0.4847, 0.1646, 0.8997], ["O", 0.2058, 0.7034, 0.8976], ["Sc", 0.2329, 0.3233, 0.6006], ["Ge", 0.3078, 0.1594, 0.5238], ["O", 0.0381, 0.3022, 0.6147], ["O", 0.0649, 0.6792, 0.7366], ["O", 0.8697, 0.7642, 0.8046], ["O", 0.8814, 0.8877, 0.4409], ["O", 0.2555, 0.7313, 0.6499], ["Sc", 0.1003, 0.85, 0.916], ["O", 0.1144, 0.1812, 0.8241], ["O", 0.7561, 0.6837, 0.6001], ["Sc", 0.8084, 0.7755, 0.9329], ["Sc", 0.8259, 0.8024, 0.6484], ["Ge", 0.5891, 0.1479, 0.5024], ["O", 0.6552, 0.7193, 0.7611], ["O", 0.9115, 0.8615, 0.8849], ["O", 0.5122, 0.6305, 0.6074], ["Ge", 0.9828, 0.1342, 0.7966], ["O", 0.6445, 0.1064, 0.5515], ["Sc", 0.4607, 0.1017, 0.813], ["Sc", 0.8574, 0.3646, 0.7363], ["O", 0.877, 0.0349, 0.8175], ["Sc", 0.5857, 0.7946, 0.5931], ["O", 0.3048, 0.0021, 0.5183], ["O", 0.5366, 0.7552, 0.5295], ["O", 0.4474, 0.6975, 0.829], ["O", 0.518, 0.0153, 0.754], ["O", 0.0755, 0.4688, 0.4756], ["Ge", 0.0322, 0.3199, 0.9131], ["O", 0.103, 0.4469, 0.8854], ["Sc", 0.2749, 0.7724, 0.7172], ["O", 0.968, 0.0836, 0.6676], ["O", 0.9954, 0.7987, 0.6275], ["O", 0.3577, 0.4885, 0.8756], ["O", 0.2333, 0.2138, 0.4694], ["Ge", 0.0023, 0.977, 0.7078], ["Ge", 0.1597, 0.5894, 0.7688], ["O", 0.619, 0.1062, 0.6494], ["O", 0.5551, 0.2058, 0.8521], ["Sc", 0.8796, 0.6945, 0.7467], ["O", 0.0452, 0.0726, 0.7498], ["Ge", 0.4522, 0.5327, 0.8339], ["O", 0.982, 0.7957, 0.9612], ["O", 0.8514, 0.5768, 0.9455], ["O", 0.475, 0.7854, 0.9451], ["Ge", 0.8385, 0.5884, 0.5639], ["O", 0.3807, 0.0251, 0.668], ["O", 0.7188, 0.5496, 0.5284], ["Sc", 0.3238, 0.6058, 0.6048], ["O", 0.3251, 0.1868, 0.7782], ["O", 0.4666, 0.794, 0.7171], ["O", 0.6069, 0.3651, 0.628], ["O", 0.0942, 0.1742, 0.907], ["O", 0.7188, 0.7327, 0.469], ["Sc", 0.5003, 0.8405, 0.783], ["O", 0.7201, 0.294, 0.7064], ["O", 0.2283, 0.4809, 0.5656], ["O", 0.6344, 0.1287, 0.9848], ["O", 0.9807, 0.3259, 0.9644], ["Ge", 0.6213, 0.6478, 0.5006], ["O", 0.8928, 0.3438, 0.8841], ["O", 0.1764, 0.2375, 0.5433], ["O", 0.4302, 0.9301, 0.8365], ["Ge", 0.6119, 0.6985, 0.7076], ["O", 0.1636, 0.9466, 0.8617], ["Sc", 0.6517, 0.5367, 0.6355], ["O", 0.1952, 0.9635, 0.6066], ["O", 0.9771, 0.6269, 0.5436], ["O", 0.2037, 0.2012, 0.6601], ["Ge", 0.6096, 0.2638, 0.6694], ["O", 0.5465, 0.557, 0.691], ["Sc", 0.3211, 0.1711, 0.7095], ["Sc", 0.5388, 0.8572, 0.8896], ["Ge", 0.3457, 0.0213, 0.6123], ["Ge", 0.8973, 0.3147, 0.5861], ["O", 0.2569, 0.3429, 0.7249], ["Ge", 0.2723, 0.3413, 0.78], ["Sc", 0.536, 0.9644, 0.694], ["O", 0.2116, 0.9522, 0.9503], ["O", 0.8322, 0.4598, 0.5995], ["Sc", 0.3528, 0.8307, 0.5231], ["O", 0.257, 0.7194, 0.5587], ["O", 0.3549, 0.1649, 0.5868], ["O", 0.1183, 0.1359, 0.9909], ["O", 0.6483, 0.6521, 0.9786], ["O", 0.0066, 0.0942, 0.4683], ["O", 0.772, 0.6476, 0.6888], ["O", 0.1242, 0.6327, 0.9907], ["Ge", 0.2309, 0.5448, 0.9031], ["O", 0.8166, 0.1959, 0.6102], ["O", 0.7576, 0.9302, 0.9582], ["Sc", 0.3817, 0.4574, 0.6979], ["O", 0.8847, 0.8693, 0.7096], ["O", 0.4677, 0.2571, 0.9445], ["O", 0.8919, 0.354, 0.4431], ["O", 0.91, 0.2771, 0.7901], ["O", 0.6817, 0.727, 0.8906], ["O", 0.3357, 0.1567, 0.8686], ["Sc", 0.7021, 0.6662, 0.8313], ["Sc", 0.2729, 0.8024, 0.8336], ["O", 0.3804, 0.3844, 0.4369], ["O", 0.6912, 0.4272, 0.9401], ["O", 0.4452, 0.9122, 0.5896], ["O", 0.5615, 0.0166, 0.4715], ["O", 0.6702, 0.8802, 0.8315], ["O", 0.4656, 0.273, 0.6946], ["O", 0.2993, 0.8412, 0.7736], ["O", 0.2878, 0.5918, 0.7335], ["O", 0.6076, 0.5089, 0.8355], ["O", 0.2381, 0.7189, 0.4773], ["O", 0.1429, 0.906, 0.6923], ["O", 0.1747, 0.6524, 0.818], ["O", 0.8852, 0.5171, 0.7718], ["O", 0.2568, 0.4782, 0.9526], ["Ge", 0.0458, 0.2268, 0.6654], ["O", 0.5251, 0.5566, 0.47], ["Sc", 0.1489, 0.5955, 0.5243], ["O", 0.3966, 0.4387, 0.7916], ["Ge", 0.8336, 0.8906, 0.8372], ["O", 0.4513, 0.2274, 0.5082], ["O", 0.1326, 0.4307, 0.7888], ["O", 0.3922, 0.8654, 0.4453], ["Ge", 0.708, 0.0819, 0.6011], ["O", 0.7412, 0.9268, 0.6028], ["O", 0.8406, 0.5532, 0.8566], ["O", 0.632, 0.8203, 0.6655]]}, "structure_after_r2scan": {"lattice_angstrom": [[10.88, 0.0, 0.0], [0.0, 10.88, 0.0], [0.0, 0.0, 31.753]], "sites_fractional": [["Si", 0.9728, 0.0014, 0.4308], ["Si", 0.2839, 0.27, 0.4265], ["Si", 0.9933, 0.4623, 0.432], ["Si", 0.27, 0.7703, 0.4293], ["Si", 0.4881, 0.9704, 0.4289], ["Si", 0.7651, 0.2709, 0.4302], ["Si", 0.4764, 0.4894, 0.4264], ["Si", 0.7827, 0.7806, 0.428], ["Si", 0.1281, 0.3656, 0.385], ["Si", 0.386, 0.1215, 0.387], ["Si", 0.125, 0.8874, 0.3909], ["Si", 0.3693, 0.6283, 0.3845], ["Si", 0.6294, 0.3849, 0.3877], ["Si", 0.8639, 0.1267, 0.385], ["Si", 0.6299, 0.8704, 0.385], ["Si", 0.8877, 0.623, 0.3916], ["Si", 0.9974, 0.2463, 0.3425], ["Si", 0.2513, 0.0025, 0.3441], ["Si", 0.0066, 0.7524, 0.3457], ["Si", 0.2467, 0.4993, 0.3423], ["Si", 0.5073, 0.2521, 0.3439], ["Si", 0.7461, 0.0004, 0.3416], ["Si", 0.5006, 0.7486, 0.3423], ["Si", 0.7562, 0.5069, 0.3445], ["Si", 0.125, 0.125, 0.2998], ["Si", 0.375, 0.375, 0.2998], ["Si", 0.125, 0.625, 0.2998], ["Si", 0.375, 0.875, 0.2998], ["Si", 0.625, 0.125, 0.2998], ["Si", 0.875, 0.375, 0.2998], ["Si", 0.625, 0.625, 0.2998], ["Si", 0.875, 0.875, 0.2998], ["Si", 0.0, 0.0, 0.257], ["Si", 0.25, 0.25, 0.257], ["Si", 0.0, 0.5, 0.257], ["Si", 0.25, 0.75, 0.257], ["Si", 0.5, 0.0, 0.257], ["Si", 0.75, 0.25, 0.257], ["Si", 0.5, 0.5, 0.257], ["Si", 0.75, 0.75, 0.257], ["Si", 0.125, 0.375, 0.2141], ["Si", 0.375, 0.125, 0.2141], ["Si", 0.125, 0.875, 0.2141], ["Si", 0.375, 0.625, 0.2141], ["Si", 0.625, 0.375, 0.2141], ["Si", 0.875, 0.125, 0.2141], ["Si", 0.625, 0.875, 0.2141], ["Si", 0.875, 0.625, 0.2141], ["Si", 0.0, 0.25, 0.1713], ["Si", 0.25, 0.0, 0.1713], ["Si", 0.0, 0.75, 0.1713], ["Si", 0.25, 0.5, 0.1713], ["Si", 0.5, 0.25, 0.1713], ["Si", 0.75, 0.0, 0.1713], ["Si", 0.5, 0.75, 0.1713], ["Si", 0.75, 0.5, 0.1713], ["Si", 0.125, 0.125, 0.1285], ["Si", 0.375, 0.375, 0.1285], ["Si", 0.125, 0.625, 0.1285], ["Si", 0.375, 0.875, 0.1285], ["Si", 0.625, 0.125, 0.1285], ["Si", 0.875, 0.375, 0.1285], ["Si", 0.625, 0.625, 0.1285], ["Si", 0.875, 0.875, 0.1285], ["Si", 0.9946, 0.0028, 0.0867], ["Si", 0.2576, 0.245, 0.085], ["Si", 0.9971, 0.5015, 0.0867], ["Si", 0.2564, 0.7488, 0.0851], ["Si", 0.4948, 1.0, 0.0847], ["Si", 0.7453, 0.2542, 0.0829], ["Si", 0.5012, 0.498, 0.0831], ["Si", 0.7489, 0.7491, 0.0849], ["Si", 0.1306, 0.3785, 0.0474], ["Si", 0.3716, 0.1159, 0.0368], ["Si", 0.1222, 0.8758, 0.0472], ["Si", 0.3828, 0.6268, 0.0387], ["Si", 0.6219, 0.3785, 0.0352], ["Si", 0.8679, 0.121, 0.0413], ["Si", 0.6161, 0.8715, 0.043], ["Si", 0.8655, 0.6142, 0.0418], ["Si", 0.0212, 0.2372, 0.0086], ["Si", 0.208, 0.0122, 0.9983], ["Si", 0.0173, 0.729, 0.0084], ["Si", 0.2247, 0.5242, 0.0029], ["Si", 0.5202, 0.2205, 0.9945], ["Si", 0.7208, 0.009, 0.9999], ["Si", 0.5239, 0.7344, 0.9929], ["Si", 0.7318, 0.5206, 0.9868], ["Ge", 0.7981, 0.4667, 0.9076], ["Sc", 0.0459, 0.2559, 0.4932], ["O", 0.9755, 0.3223, 0.7019], ["O", 0.3057, 0.4509, 0.6408], ["O", 0.9152, 0.299, 0.534], ["O", 0.5199, 0.0133, 0.9151], ["Sc", 0.9447, 0.4298, 0.8255], ["Ge", 0.1365, 0.8398, 0.6385], ["O", 0.6947, 0.2279, 0.474], ["Ge", 0.1759, 0.0989, 0.8696], ["Ge", 0.4773, 0.1585, 0.9014], ["O", 0.1986, 0.6969, 0.8987], ["Sc", 0.2211, 0.3238, 0.6003], ["Ge", 0.3013, 0.1603, 0.5234], ["O", 0.0256, 0.3019, 0.6158], ["O", 0.0419, 0.6641, 0.7371], ["O", 0.8602, 0.7531, 0.8067], ["O", 0.8796, 0.8867, 0.4437], ["O", 0.2482, 0.7287, 0.6501], ["Sc", 0.0949, 0.8441, 0.9181], ["O", 0.1011, 0.1748, 0.8266], ["O", 0.7489, 0.6846, 0.6009], ["Sc", 0.8022, 0.7666, 0.9359], ["Sc", 0.8176, 0.8011, 0.6489], ["Ge", 0.5833, 0.1477, 0.5024], ["O", 0.6485, 0.7144, 0.7616], ["O", 0.9032, 0.8532, 0.8865], ["O", 0.5036, 0.6352, 0.6083], ["Ge", 0.972, 0.126, 0.7981], ["O", 0.6385, 0.1031, 0.5517], ["Sc", 0.4487, 0.0986, 0.8138], ["Sc", 0.8397, 0.3564, 0.7383], ["O", 0.8665, 0.0262, 0.8191], ["Sc", 0.5783, 0.7975, 0.5918], ["O", 0.3023, 0.0019, 0.5221], ["O", 0.5263, 0.7566, 0.5293], ["O", 0.435, 0.6936, 0.8298], ["O", 0.5108, 0.0119, 0.756], ["O", 0.0695, 0.4696, 0.4768], ["Ge", 0.0278, 0.3122, 0.9152], ["O", 0.0985, 0.4392, 0.888], ["Sc", 0.2741, 0.7737, 0.7173], ["O", 0.957, 0.0761, 0.6686], ["O", 0.9884, 0.7977, 0.6293], ["O", 0.35, 0.4839, 0.8766], ["O", 0.2304, 0.212, 0.4704], ["Ge", 0.993, 0.9705, 0.7088], ["Ge", 0.1464, 0.5873, 0.7686], ["O", 0.607, 0.1065, 0.6498], ["O", 0.5465, 0.1965, 0.8534], ["Sc", 0.8619, 0.6863, 0.7477], ["O", 0.0361, 0.0632, 0.7517], ["Ge", 0.4399, 0.5292, 0.8342], ["O", 0.9773, 0.7913, 0.963], ["O", 0.85, 0.5703, 0.9475], ["O", 0.4733, 0.7794, 0.9478], ["Ge", 0.8291, 0.5893, 0.5636], ["O", 0.3692, 0.025, 0.6714], ["O", 0.7047, 0.5525, 0.5303], ["Sc", 0.3155, 0.6062, 0.6032], ["O", 0.3112, 0.1868, 0.7791], ["O", 0.4616, 0.7935, 0.719], ["O", 0.5982, 0.3677, 0.6302], ["O", 0.0887, 0.1657, 0.9097], ["O", 0.7186, 0.7361, 0.4718], ["Sc", 0.4973, 0.8375, 0.7849], ["O", 0.7015, 0.2823, 0.71], ["O", 0.2161, 0.4825, 0.5658], ["O", 0.6346, 0.126, 0.9862], ["O", 0.9788, 0.3207, 0.9665], ["Ge", 0.6133, 0.6506, 0.4997], ["O", 0.8881, 0.3355, 0.8866], ["O", 0.1706, 0.2377, 0.5437], ["O", 0.4223, 0.926, 0.8374], ["Ge", 0.6035, 0.6966, 0.7078], ["O", 0.1564, 0.9408, 0.8633], ["Sc", 0.6419, 0.5394, 0.635], ["O", 0.1896, 0.9633, 0.609], ["O", 0.9692, 0.6281, 0.545], ["O", 0.1888, 0.1994, 0.6618], ["Ge", 0.596, 0.2626, 0.6704], ["O", 0.5341, 0.5575, 0.6911], ["Sc", 0.3058, 0.1712, 0.71], ["Sc", 0.5319, 0.8502, 0.8924], ["Ge", 0.339, 0.0244, 0.6146], ["Ge", 0.8866, 0.3139, 0.5857], ["O", 0.2439, 0.3447, 0.7251], ["Ge", 0.2583, 0.3409, 0.78], ["Sc", 0.5295, 0.9647, 0.695], ["O", 0.2063, 0.9466, 0.9521], ["O", 0.8235, 0.4597, 0.5991], ["Sc", 0.3426, 0.8281, 0.5181], ["O", 0.2532, 0.7197, 0.5574], ["O", 0.3458, 0.1678, 0.5899], ["O", 0.1192, 0.1336, 0.9931], ["O", 0.6491, 0.6498, 0.9812], ["O", 0.0041, 0.0915, 0.4698], ["O", 0.7612, 0.6422, 0.6889], ["O", 0.1223, 0.6303, 0.9929], ["Ge", 0.2245, 0.539, 0.9051], ["O", 0.8053, 0.1981, 0.6119], ["O", 0.7533, 0.9249, 0.9595], ["Sc", 0.3697, 0.4577, 0.697], ["O", 0.8745, 0.8642, 0.7112], ["O", 0.4635, 0.2506, 0.9463], ["O", 0.8894, 0.3521, 0.4452], ["O", 0.898, 0.2683, 0.7917], ["O", 0.6753, 0.7195, 0.8923], ["O", 0.3271, 0.1503, 0.8705], ["Sc", 0.6954, 0.6555, 0.8339], ["Sc", 0.2638, 0.8, 0.8333], ["O", 0.3767, 0.3832, 0.4393], ["O", 0.6883, 0.4214, 0.9446], ["O", 0.4472, 0.918, 0.5967], ["O", 0.5527, 0.0146, 0.4732], ["O", 0.6617, 0.8714, 0.8332], ["O", 0.4511, 0.2736, 0.695], ["O", 0.2926, 0.8402, 0.7738], ["O", 0.2751, 0.5931, 0.7337], ["O", 0.5947, 0.5038, 0.835], ["O", 0.23, 0.719, 0.4761], ["O", 0.1339, 0.8998, 0.6939], ["O", 0.1631, 0.6536, 0.8171], ["O", 0.8635, 0.5077, 0.7743], ["O", 0.2554, 0.4755, 0.9547], ["Ge", 0.0304, 0.2215, 0.6652], ["O", 0.5162, 0.5572, 0.4709], ["Sc", 0.1397, 0.5964, 0.5231], ["O", 0.3824, 0.4373, 0.7919], ["Ge", 0.8257, 0.8811, 0.8389], ["O", 0.4472, 0.2281, 0.5113], ["O", 0.1196, 0.4285, 0.7902], ["O", 0.3858, 0.8648, 0.4464], ["Ge", 0.6983, 0.0824, 0.6017], ["O", 0.7341, 0.9282, 0.6054], ["O", 0.8291, 0.5408, 0.8594], ["O", 0.6266, 0.8204, 0.6679]]}, "definitions": "The barrier for holes is the channel's valence edge less the insulator's, and that for electrons is the insulator's conduction edge less the channel's. By our own rule, the glass's valence edge passes over one filled level for every 20 anions, which in oxides usually puts it 0.2 to 0.7 eV under the highest, and with nitrogen can put it further. Its conduction edge passes over up to as many empty levels that are spread over fewer than ten atoms.", "run_times": ["r²SCAN and HSE06 on the channel's crystal in our DFT code (8 atoms): 26 s on 16 vCPUs (Intel Xeon).", "melt, quench and vibrations of the glass with PET-MAD, 6 runs (110 atoms): 2,510 to 2,590 s each on 4 vCPUs (AMD EPYC).", "r²SCAN relaxation of the glass in our DFT code, 6 runs (110 atoms): 174 to 908 s each on 16 vCPUs (AMD EPYC, Intel Xeon).", "levels of the glass in our DFT code, once with HSE06 and twice with dielectric-dependent PBE0, 6 runs (110 atoms): 329 to 1,428 s each on 16 vCPUs (AMD EPYC).", "melt and quench of the insulator on the channel with PET-MAD, 10 runs (225 atoms): 663 to 1,598 s each on 16 vCPUs (AMD EPYC, Intel Xeon).", "r²SCAN relaxation of the stack in our DFT code, 10 runs (225 atoms): 135 to 292 s each on 16 vCPUs (AMD EPYC, Intel Xeon)."]}